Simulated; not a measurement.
{"formula": "CsN3O4", "space_group": "Pca2_1", "property": "surface energy and band edges", "of": {"face": "(1 1 0)", "termination": "NO, with O at 0.15 Å, half a plane of N4O2 at 0.70 Å and Cs at 1.46 Å beneath it as cut"}, "method": {"name": "r²SCAN on a slab, with HSE06 for the band edges that are marked so", "program": "dft", "known_error": "In our tests on ten faces, ionisation energies were on average 0.4 eV off in HSE06 and 0.8 in r²SCAN, and up to 1.1 and 1.7 too low (MgO), and seven faces' affinities 0.3 and 0.4 eV off on average, and up to 0.9 and 1.2; the surface energy is untested."}, "notes": ["The band edges are the crystal's own, and leave out the face's states in the gap.", "The cut isn't flat, but goes round some atoms.", "The cut breaks 11.8 Cs–O (3.09 to 3.55 Å) and 3.9 Cs–N (3.30 to 3.37 Å) bonds per nm², for the two new faces together.", "The slab is bare and stoichiometric. A learned potential (PET-OMat) chose its cut and starting positions, from which r²SCAN relaxed it, with its middle held. A reconstruction may have been missed.", "The remaining notes are on the crystal's structure and ground state.", "The gap in r²SCAN is typically 20 to 30% too narrow, by our tests."], "caution": "Some of these results are doubtful; see the notes after them.", "structure": {"cell": {"a": 14.88, "b": 7.783, "c": 9.088}, "sites": [["Cs", "4a", 0.0396, 0.0737, 0], ["Cs", "4a", 0.1555, 0.4274, 0.4021], ["N", "4a", 0.0616, 0.6581, 0.9045], ["N", "4a", 0.089, 0.5894, 0.774], ["N", "4a", 0.1089, 0.604, 0.0256], ["N", "4a", 0.1993, 0.0715, 0.6844], ["N", "4a", 0.199, 0.9392, 0.3413], ["N", "4a", 0.2138, 0.9566, 0.7959], ["O", "4a", 0.0327, 0.609, 0.6741], ["O", "4a", 0.1022, 0.7022, 0.1317], ["O", "4a", 0.1184, 0.1093, 0.671], ["O", "4a", 0.1377, 0.0394, 0.309], ["O", "4a", 0.1475, 0.4643, 0.0322], ["O", "4a", 0.1631, 0.525, 0.7527], ["O", "4a", 0.1883, 0.8188, 0.4278], ["O", "4a", 0.2428, 0.1269, 0.1005]], "relaxed_in": "r²SCAN", "starting_structure": "a measured one from the Crystallography Open Database", "slab": {"atoms": 192, "thickness_A": 20.7, "surface_cell": {"a": 9.09, "b": 16.79, "gamma": 90.0}}}, "values": {"surface_energy_J_per_m2": 0.16, "ionisation_energy_eV": 7.51, "electron_affinity_eV": 4.13, "ionisation_energy_hse06_eV": 8.32, "electron_affinity_hse06_eV": 3.71, "gap_at_face_eV": 2.92, "filled_surface_states_above_valence_top_eV": 0.46, "tensile_surface_stress_averaged_over_directions_N_per_m": 0.0, "outer_atoms_move_out_from_slab_middle_A": {"O": -0.2, "N": -0.46}}, "ground_state": {"method": "r²SCAN", "program": "dft", "energy_above_hull_meV_per_atom": 248, "magnetic_order": "none"}, "notes_on_the_results": {"notes": ["Relaxing moves O atoms by up to 1.1 Å, so the values are of a face that has rearranged, and may no longer end as it was cut.", "Another cut of this face gives 0.17 J/m²."]}, "run_times": {"this_property": ["The learned potential PET-OMat, first guess at the structure, which DFT may not use (64 atoms): 38 s on 4 vCPUs (Intel Xeon).", "The learned potential PET-OMat, screening and relaxations of candidate slabs, 4 runs: from 5.5 min (at most 128 atoms, 1 face) to 21 min (at most 128 atoms, 9 faces) on 16 vCPUs, summing to 56 min.", "r²SCAN single point, 14 runs (cell with vacuum): from 19 s (64 atoms, 4 k-points) to 7.3 min (192 atoms, 6 k-points) on 16 vCPUs, summing to 38 min.", "r²SCAN single point, 5 runs: from 37 s (64 atoms, 18 k-points) to 4.8 min (128 atoms, 6 k-points, cell with vacuum) on 4 vCPUs, summing to 8.0 min.", "r²SCAN relaxation in a fixed cell, 9 runs (cell with vacuum): from 81 s (192 atoms, 2 k-points, 10 steps) to 5.5 min (192 atoms, 2 k-points, 9 steps) on 16 vCPUs, summing to 30 min.", "r²SCAN relaxation in a fixed cell (64 atoms, 6 k-points, cell with vacuum, 12 steps): 6.7 min on 4 vCPUs (Intel Xeon Platinum 8124M).", "r²SCAN single point with band energies, 6 runs: from 7 s (64 atoms, 8 k-points, bands at 1 k-point) to 16 min (192 atoms, 6 k-points, bands at 12 k-points, cell with vacuum) on 16 vCPUs, summing to 35 min.", "HSE06 single point (64 atoms, 4 k-points): 29 s on 32 vCPUs (Intel Xeon).", "HSE06 single point, 5 runs (cell with vacuum): from 91 s (64 atoms, 4 k-points) to 5.2 min (128 atoms, 2 k-points) on 16 vCPUs (Intel Xeon), summing to 19 min.", "Together these used 49 vCPU-hours.", "These runs were for 5 cuts of its faces together."]}}